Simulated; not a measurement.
{"formula": "CuAuGa2Se4", "space_group": "I-4", "property": "piezoelectric response", "method": {"name": "r²SCAN, from the Berry phases and stresses of strained cells, the Born charges and the vibrations at Γ, at 0 K", "program": "dft", "known_error": "In our tests of r²SCAN on three crystals like wurtzite, d₃₃ was 2 to 20% from the measured one, and a soft crystal's coefficients, or those whose electrons' and atoms' parts largely cancel, can be much further off."}, "notes": ["The coefficients are the independent ones of one domain, in Voigt's notation, with x along a and y in the plane of a and b. e is for a held strain, and d for a free crystal. Both change sign in the inverted crystal.", "The values leave out spin–orbit coupling.", "The remaining notes are on the crystal's structure and ground state.", "The ground state's two gaps alone don't show whether spin–orbit coupling has inverted the bands.", "r²SCAN puts Cu's and Ag's filled d levels too high, so such a compound's gap is typically 0.6 to 1.1 eV too narrow, and can close."], "caution": "Some of these results are doubtful; see the notes after them.", "values": {"largest_longitudinal_e_C_per_m2": null, "largest_longitudinal_d_pC_per_N": null, "largest_shear_d_pC_per_N": null, "size_of_hydrostatic_d_pC_per_N": null, "largest_longitudinal_g_mV_m_per_N": null, "largest_thickness_coupling_k2_percent": null, "largest_shear_thickness_coupling_k2_percent": null, "largest_clamped_film_e31f_C_per_m2": null, "largest_harvesting_figure_GPa": null, "e_C_per_m2": null, "d_pC_per_N": null}, "structure": {"cell": {"a": 5.749, "c": 11.203}, "sites": [["Cu", "2a", 0, 0, 0], ["Au", "2c", 0, 0.5, 0.25], ["Ga", "2b", 0, 0, 0.5], ["Ga", "2d", 0, 0.5, 0.75], ["Se", "8g", 0.2363, 0.2606, 0.8811]], "relaxed_in": "r²SCAN", "starting_structure": "a calculated one from the Open Quantum Materials Database"}, "ground_state": {"method": "r²SCAN", "program": "dft", "energy_above_hull_meV_per_atom": 50, "magnetic_order": "none"}, "notes_on_the_results": {"notes": ["Those differ slightly, which adds to the error of any difference between the runs, and can by itself fail a check.", "The numbers that follow are only as calculated, and are too unsure to count as results. In r²SCAN the least direct gap is only 0.16 eV, under our limit of 0.3 eV, below which the response to a field may not be converged. A small error in the forces would change the coefficients e by more than a quarter, mostly through the vibration at 18 cm⁻¹. That vibration's kinetic energy is 54% Au, 24% Se and 13% Cu.", "Piezoelectric stress coefficients, with x along a and y in the plane of a and b: e₁₄ = −0.85, e₁₅ = 0.18, e₃₁ = 0.04 and e₃₆ = −0.03 C/m². Strain coefficients, for a free crystal, as calculated but too unsure to count: d₁₄ = −44.1, d₁₅ = 9.3, d₃₁ = 1.3 and d₃₆ = −0.8 pC/N.", "Elastic constants, with the atoms free and no field: C₁₁ = 89.7, C₁₂ = 56.8, C₁₃ = 57.2, C₃₃ = 87.8, C₄₄ = 19.3, C₆₆ = 36.1 and C₁₆ = 0.1 GPa.", "The longitudinal e is largest in size along (x, y, z) = (0.51, 0.64, 0.58), at −0.68 C/m². Of that, +0.90 comes from the electrons with the atoms held, and −1.58 from the atoms' shifts.", "The coupling k² of a plate's longitudinal thickness vibration is too unsure to count as a result, since a strain or a vibration is so soft that a small error in its stiffness would change it by more than a quarter. A shear thickness vibration's k² is too unsure to count as a result, since a small error in the forces would change it by more than a quarter.", "A clamped film's transverse coefficient e₃₁,f is too unsure to count as a result, since a small error in the forces would change it by more than a quarter.", "The strain coefficients d are too unsure to count one by one, since together they would change by more than a quarter with C₁₁, C₂₂, … C₆₆ each 1 GPa stiffer and the vibrations stiffer by their likely error. Most of that change comes from the vibrations, the lowest of which is at 18 cm⁻¹. So stiffened, the largest longitudinal d would be 9.7 pC/N, a plate's largest voltage coefficient g would be 59.8 mV m/N and the largest shear coefficient would be 24.8 pC/N. The crystal isn't polar, so an equal pressure on all sides gives no polarisation.", "Those oversensitive figures came out as follows: the longitudinal k² 2.7%, the shear k² 19.0%, e₃₁,f 1.04 C/m², e₃₁,f²/ε 6.5 GPa, the largest longitudinal d 17.6 pC/N, a plate's largest g 95.4 mV m/N and the largest shear coefficient 45.1 pC/N.", "A run warned that its k-mesh is coarse for the Berry phase, since the states at two neighbouring points overlap by only 0.77. So e and the figures that follow from it may be off, by an amount that we haven't tested."]}, "run_times": {"this_property": ["r²SCAN DFPT Γ-point phonons, permittivity and Born charges with their ground state (8 atoms, 200 k-points, 10×10×10 k-mesh for the density and further k-points of its own for the field's response): 2.2 min on 16 vCPUs (AMD EPYC).", "r²SCAN DFPT Γ-point phonons with their ground state (8 atoms, 864 k-points): 3.6 min on 16 vCPUs (Intel Xeon).", "r²SCAN single point with Berry-phase polarisation (8 atoms, 8×8×8 k-mesh): 59 s on 4 vCPUs (Intel Xeon).", "r²SCAN single point with Berry-phase polarisation, 3 runs (8 atoms, 8×8×8 k-mesh): 17 to 24 s each on 16 vCPUs, summing to 61 s.", "r²SCAN single point with Berry-phase polarisation (8 atoms, 8×8×8 k-mesh): 53 s on 16 vCPUs (AMD EPYC).", "Together these used 2.1 vCPU-hours."]}}